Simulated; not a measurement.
{"material": "amorphous SiO₂/largely crystalline HfO₂ with an oxide layer of 75% Ge and 25% Ca", "family": "dipole layers between amorphous silica and largely crystalline hafnia", "design": {"dopant": "Ge", "codopant": "Ca", "share": 25}, "added_cations_1e14_per_cm2": {"Ca": 1.81, "Ge": 5.44}, "method": "Learned potentials made this structure. NEP89 quenched the two films, and PET-MAD relaxed them, and then, with every mass set to 25 u, melted the middle of the stack at 5000 K, held it at 3200 K for 4.5 ps, cooled it to 1400 K in 9 ps and then to 100 K, and relaxed it. r²SCAN at 500 eV (PAW, Γ point, dipole correction) then relaxed it for up to 12 steps, towards 0.12 eV/Å. Atoms tagged 0 stayed where the potentials put them, and those tagged 2 moved as one body. The undoped stacks' and crystalline oxides' values were calculated beforehand in the DFT code, with the same PAW files. A threshold shift is the vacuum step of a blank, which is the same stack with a layer of HfO₂, less this stack's.", "check_against_measurements": "This method missed its check: for six elements, differences between mean shifts were 0.32 V off, where 0.25 was allowed and predicting no change gives 0.44. That supports a large change's direction, and not its size. The other quantities are unchecked. No measured shift was compared for Ca. No measured shift was compared for Ge.", "limits": "There is no silicon channel, gate metal or fixed charge, and the layer was put at the interface by hand. The potentials have no explicit long-range electrostatics. PET-MAD's energies favour large dipoles more than r²SCAN's do, so it probably exaggerates differences between layers. The slab's free faces can set its gap. The melt's height is fixed by an assumed volume for each oxide, which the added thickness mostly repeats.", "note": "This is one small glass. Its step scatters from glass to glass by 0.6 to 1.2 V, depending on the layer, so only the mean of many is a prediction. A state's shares are as the DFT code divides it among the atoms, and another division would give other shares.", "zero_of_the_shifts": "The blank only adds HfO₂ to HfO₂, which should shift nothing, yet its vacuum step lies 0.26 ± 0.05 V from that of the stack with no layer, for an unknown cause. So the zero of these shifts is unsure by about that much, and those from the blank were mostly more negative than the measured ones. This layer's mean shift is negative from the blank and positive from the stack with no layer, so the calculation doesn't show which way it moves a threshold.", "threshold_shift_of_all_cells_V": {"mean": -0.26, "standard_error": 0.087, "cells": 128, "mean_from_the_stack_with_no_layer": 0.005}, "r2SCAN": {"vacuum_step_hafnia_less_silica_eV": -1.537, "slab_gap_eV": 3.83, "highest_filled_state_shares": {"O": 0.94, "Si": 0.04, "Hf": 0.0, "Ge": 0.0, "Ca": 0.02}, "lowest_empty_state_shares": {"O": 0.46, "Si": 0.0, "Hf": 0.43, "Ge": 0.11, "Ca": 0.0}, "threshold_shift_V": -0.08, "largest_force_left_eV_per_angstrom": 0.073, "dopants": {"Ca": {"effective_coordination_number": 4.26, "oxygen_bond_angstrom": 2.289, "share_of_its_oxygens_on_Si": 0.75, "share_of_its_oxygens_on_Hf": 0.38}, "Ge": {"effective_coordination_number": 4.3, "oxygen_bond_angstrom": 1.79, "share_of_its_oxygens_on_Si": 0.17, "share_of_its_oxygens_on_Hf": 0.75}}, "Si_O_Si_bridges": 42, "oxygens_on_one_Si": 12, "O_O_bonds": 0}, "structure_from_the_learned_potentials": {"cell_angstrom": [10.5, 10.5, 29.0], "elements": "O O O O Si O Si O O O O O Si O O Si Si Si O Si Si O O O Si O Si O O Si O O O Si O O O O O Si Si O O Si O O O O O Si Si O O O O O O Si Si O Si O O O Si Si O O Si O O Si O O Hf Hf O O O O O O O O O Hf Hf O Hf O Hf Hf Hf Hf O O Hf O Hf O O O O O O O O Hf Hf O Hf Hf Hf O O O Hf O O O O O O Hf O Hf O O O O O O Hf Hf O O O Hf O O O O Hf Hf Ge O Ge O Ge Ge O O Ge Ca O O O Ge O O O O O O Ca O", "tags": "1011000011011110101110010000111011011111000100010111010000001110010100101121121211222112121112222122121112122222112222212112111112122121111222121111111111111111111111", "positions_angstrom": [[3.834, 8.734, 9.787], [8.443, 6.073, 7.777], [3.006, 9.213, 16.353], [5.209, 10.062, 11.754], [9.724, 2.888, 8.258], [2.887, 0.908, 7.963], [4.263, 3.494, 6.931], [10.034, 6.24, 5.767], [0.667, 9.155, 10.159], [10.401, 4.074, 17.611], [4.219, 4.968, 6.264], [8.109, 6.029, 10.38], [3.183, 1.907, 9.21], [5.991, 4.526, 11.128], [7.223, 5.302, 14.922], [7.697, 0.242, 5.788], [0.436, 2.243, 10.729], [8.454, 5.959, 6.144], [7.654, 0.484, 12.186], [0.947, 4.433, 16.409], [6.565, 6.074, 11.008], [3.634, 6.554, 8.126], [2.22, 6.694, 5.961], [0.401, 3.412, 11.8], [1.938, 1.7, 6.876], [7.77, 4.581, 5.554], [6.352, 8.117, 6.048], [4.83, 7.526, 5.904], [7.586, 3.822, 9.251], [6.48, 0.325, 11.055], [6.23, 1.839, 10.427], [3.028, 2.708, 6.175], [8.913, 8.77, 8.889], [8.572, 5.153, 9.1], [8.655, 2.882, 7.071], [9.737, 1.961, 9.641], [5.594, 6.838, 9.981], [4.273, 5.607, 15.694], [1.919, 2.563, 10.02], [7.65, 1.94, 12.972], [7.491, 9.409, 8.431], [9.236, 10.458, 5.345], [0.541, 7.594, 7.862], [0.918, 9.772, 11.644], [6.641, 9.567, 5.316], [3.904, 3.24, 8.523], [10.012, 4.357, 8.893], [6.816, 9.897, 9.793], [6.643, 8.289, 7.631], [3.984, 7.083, 9.661], [6.93, 3.281, 10.654], [2.522, 9.662, 11.901], [7.672, 0.173, 7.422], [2.687, 3.866, 13.684], [0.144, 10.117, 7.629], [0.609, 8.67, 5.461], [5.844, 3.1, 6.76], [0.024, 8.908, 8.71], [0.727, 7.261, 6.262], [7.322, 1.73, 5.236], [9.859, 8.628, 14.246], [2.38, 3.58, 16.509], [3.068, 6.329, 10.696], [1.306, 0.767, 5.704], [0.179, 10.134, 5.999], [3.814, 9.883, 10.92], [0.671, 2.4, 7.677], [9.053, 7.269, 13.911], [3.73, 6.478, 6.528], [7.495, 7.1, 5.502], [3.774, 0.889, 10.286], [7.357, 3.101, 6.142], [7.484, 3.708, 17.034], [10.493, 1.656, 20.03], [7.401, 7.128, 23.336], [3.44, 2.605, 18.536], [5.135, 3.693, 18.14], [8.549, 1.879, 23.764], [3.524, 0.977, 14.347], [8.875, 3.63, 21.951], [6.042, 2.195, 13.235], [10.227, 9.106, 20.152], [3.298, 5.375, 23.761], [0.901, 3.626, 21.758], [0.862, 8.878, 23.716], [1.48, 7.715, 16.998], [3.616, 9.716, 18.451], [8.55, 8.877, 23.764], [0.249, 3.634, 19.578], [6.15, 3.631, 21.751], [8.94, 2.993, 16.052], [10.012, 10.15, 16.788], [6.143, 6.716, 19.543], [7.401, 3.629, 23.337], [3.304, 8.882, 23.76], [6.108, 8.88, 23.705], [4.74, 8.881, 22.231], [4.363, 5.856, 20.085], [9.992, 8.879, 22.242], [3.304, 1.879, 23.76], [2.615, 0.909, 19.484], [3.62, 3.629, 21.943], [5.606, 9.921, 17.85], [1.394, 5.947, 16.188], [5.086, 8.909, 20.017], [3.625, 7.129, 21.951], [7.185, 1.702, 19.474], [4.74, 1.881, 22.23], [7.404, 0.128, 23.337], [0.86, 1.88, 23.719], [9.992, 1.88, 22.243], [2.154, 3.627, 23.341], [6.852, 10.152, 19.432], [3.514, 1.065, 17.154], [8.873, 7.132, 21.946], [6.104, 5.38, 23.708], [2.154, 7.129, 23.341], [6.151, 7.127, 21.749], [0.903, 7.132, 21.757], [4.757, 2.219, 20.078], [3.624, 0.132, 21.944], [3.305, 7.694, 18.166], [2.114, 3.868, 19.245], [2.159, 0.128, 23.342], [0.013, 9.162, 12.834], [2.675, 7.076, 19.96], [6.204, 0.571, 15.389], [9.548, 1.514, 17.076], [2.414, 9.044, 20.152], [0.856, 5.383, 23.709], [0.999, 0.721, 15.463], [8.546, 5.382, 23.76], [4.738, 5.378, 22.233], [9.628, 7.378, 19.336], [6.108, 1.882, 23.704], [6.947, 4.878, 19.669], [9.849, 5.388, 20.129], [6.036, 5.01, 16.574], [7.693, 8.129, 19.62], [8.877, 0.129, 21.951], [0.902, 0.128, 21.761], [6.152, 0.128, 21.751], [6.87, 9.477, 16.21], [9.988, 5.382, 22.236], [5.132, 1.652, 14.608], [8.824, 9.625, 15.116], [1.096, 10.471, 19.89], [8.124, 9.96, 17.748], [6.251, 3.222, 19.582], [3.481, 4.19, 15.159], [0.071, 3.884, 15.164], [0.57, 8.573, 15.333], [2.652, 0.329, 15.766], [2.393, 4.523, 11.524], [1.138, 9.912, 18.064], [4.912, 3.155, 15.483], [6.253, 6.684, 17.588], [7.351, 6.796, 14.061], [1.08, 6.758, 18.859], [8.621, 2.091, 14.236], [0.565, 0.873, 11.646], [9.899, 7.986, 17.493], [6.516, 8.02, 14.973], [8.024, 3.055, 11.841], [0.858, 2.33, 13.731], [6.659, 6.768, 12.452]]}, "structure_after_r2SCAN": {"cell_angstrom": [10.5, 10.5, 29.0], "elements": "O O O O Si O Si O O O O O Si O O Si Si Si O Si Si O O O Si O Si O O Si O O O Si O O O O O Si Si O O Si O O O O O Si Si O O O O O O Si Si O Si O O O Si Si O O Si O O Si O O Hf Hf O O O O O O O O O Hf Hf O Hf O Hf Hf Hf Hf O O Hf O Hf O O O O O O O O Hf Hf O Hf Hf Hf O O O Hf O O O O O O Hf O Hf O O O O O O Hf Hf O O O Hf O O O O Hf Hf Ge O Ge O Ge Ge O O Ge Ca O O O Ge O O O O O O Ca O", "tags": "1011000011011110101110010000111011011111000100010111010000001110010100101121121211222112121112222122121112122222112222212112111112122121111222121111111111111111111111", "positions_angstrom": [[3.87, 8.754, 9.772], [8.443, 6.073, 7.777], [3.109, 9.106, 16.243], [5.229, 10.099, 11.753], [9.724, 2.888, 8.258], [2.887, 0.908, 7.963], [4.263, 3.494, 6.931], [10.034, 6.24, 5.767], [0.718, 9.122, 10.132], [10.463, 3.994, 17.503], [4.219, 4.968, 6.264], [8.105, 6.01, 10.373], [3.175, 1.914, 9.211], [5.972, 4.52, 11.084], [7.301, 5.23, 14.828], [7.697, 0.242, 5.788], [0.428, 2.217, 10.705], [8.454, 5.959, 6.144], [7.72, 0.493, 12.083], [1.018, 4.35, 16.307], [6.553, 6.063, 10.978], [3.634, 6.554, 8.126], [2.22, 6.694, 5.961], [0.362, 3.367, 11.791], [1.938, 1.7, 6.876], [7.77, 4.581, 5.554], [6.352, 8.117, 6.048], [4.83, 7.526, 5.904], [7.562, 3.83, 9.197], [6.491, 0.338, 11.016], [6.222, 1.842, 10.377], [3.028, 2.708, 6.175], [8.914, 8.786, 8.914], [8.564, 5.145, 9.087], [8.655, 2.882, 7.071], [9.722, 1.948, 9.625], [5.587, 6.835, 9.958], [4.339, 5.536, 15.576], [1.898, 2.571, 9.996], [7.726, 1.942, 12.873], [7.491, 9.409, 8.431], [9.236, 10.458, 5.345], [0.541, 7.594, 7.862], [0.966, 9.743, 11.608], [6.641, 9.567, 5.316], [3.904, 3.24, 8.523], [10.012, 4.357, 8.893], [6.776, 9.882, 9.77], [6.643, 8.289, 7.631], [3.985, 7.101, 9.649], [6.913, 3.288, 10.601], [2.559, 9.638, 11.896], [7.672, 0.173, 7.422], [2.736, 3.795, 13.578], [0.144, 10.117, 7.629], [0.609, 8.67, 5.461], [5.844, 3.1, 6.76], [0.024, 8.908, 8.71], [0.727, 7.261, 6.262], [7.322, 1.73, 5.236], [9.924, 8.552, 14.171], [2.445, 3.493, 16.4], [3.046, 6.379, 10.684], [1.306, 0.767, 5.704], [0.179, 10.134, 5.999], [3.842, 9.894, 10.914], [0.671, 2.4, 7.677], [9.108, 7.205, 13.817], [3.73, 6.478, 6.528], [7.495, 7.1, 5.502], [3.756, 0.901, 10.295], [7.357, 3.101, 6.142], [7.523, 3.595, 16.929], [10.592, 1.541, 19.91], [7.504, 7.036, 23.224], [3.519, 2.506, 18.418], [5.196, 3.62, 18.03], [8.651, 1.786, 23.652], [3.652, 0.854, 14.239], [8.978, 3.537, 21.839], [6.125, 2.184, 13.167], [10.319, 9.018, 20.036], [3.401, 5.282, 23.649], [1.004, 3.533, 21.646], [0.965, 8.785, 23.604], [1.572, 7.632, 16.892], [3.715, 9.618, 18.347], [8.653, 8.784, 23.652], [0.317, 3.529, 19.466], [6.252, 3.538, 21.639], [9.005, 2.937, 15.945], [10.103, 10.083, 16.7], [6.248, 6.606, 19.436], [7.504, 3.536, 23.225], [3.407, 8.789, 23.648], [6.211, 8.787, 23.593], [4.843, 8.788, 22.119], [4.46, 5.773, 19.972], [10.095, 8.786, 22.13], [3.406, 1.786, 23.648], [2.71, 0.818, 19.367], [3.723, 3.536, 21.831], [5.7, 9.842, 17.74], [1.471, 5.86, 16.088], [5.176, 8.833, 19.908], [3.727, 7.036, 21.839], [7.292, 1.614, 19.344], [4.843, 1.788, 22.118], [7.507, 0.034, 23.225], [0.962, 1.787, 23.607], [10.094, 1.787, 22.131], [2.256, 3.534, 23.229], [6.944, 10.058, 19.33], [3.615, 0.97, 17.036], [8.976, 7.039, 21.834], [6.206, 5.287, 23.596], [2.256, 7.036, 23.229], [6.253, 7.034, 21.637], [1.006, 7.039, 21.645], [4.855, 2.121, 19.953], [3.726, 0.039, 21.832], [3.397, 7.608, 18.071], [2.171, 3.746, 19.118], [2.261, 0.035, 23.23], [0.058, 9.108, 12.771], [2.761, 6.988, 19.855], [6.349, 0.559, 15.315], [9.631, 1.449, 16.94], [2.505, 8.955, 20.056], [0.959, 5.29, 23.597], [1.112, 0.621, 15.364], [8.649, 5.289, 23.648], [4.84, 5.285, 22.121], [9.718, 7.289, 19.224], [6.21, 1.789, 23.592], [7.038, 4.772, 19.555], [9.955, 5.293, 20.024], [6.1, 4.922, 16.457], [7.775, 8.033, 19.514], [8.979, 0.036, 21.839], [1.005, 0.035, 21.649], [6.254, 0.035, 21.639], [6.964, 9.438, 16.123], [10.09, 5.289, 22.124], [5.228, 1.584, 14.52], [8.913, 9.562, 15.036], [1.195, 10.375, 19.778], [8.225, 9.883, 17.666], [6.34, 3.117, 19.429], [3.539, 4.121, 15.047], [0.145, 3.819, 15.056], [0.648, 8.477, 15.234], [2.765, 0.221, 15.652], [2.254, 4.618, 11.517], [1.237, 9.817, 17.95], [4.956, 3.077, 15.39], [6.344, 6.58, 17.484], [7.407, 6.739, 13.99], [1.168, 6.686, 18.752], [8.722, 2.056, 14.118], [0.601, 0.836, 11.593], [9.986, 7.908, 17.395], [6.599, 7.959, 14.926], [8.044, 3.081, 11.753], [0.932, 2.239, 13.668], [6.64, 6.75, 12.423]]}, "run_times": ["melt and quench of 2 cells with the learned potential PET-MAD, 64 runs (166 atoms): 2,285 to 4,811 s each on 4 vCPUs (AMD EPYC, Intel Xeon).", "r²SCAN relaxation, 128 runs (166 atoms): 95 to 694 s each on 16 vCPUs (AMD EPYC, Intel Xeon).", "HSE06 single point, 4 runs (166 atoms): 393 to 558 s each on 16 vCPUs (AMD EPYC)."]}